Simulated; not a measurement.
{"formula": "Pt4Cu3Ge", "space_group": "I4/mmm", "property": "plasma frequency and Fermi velocity", "method": {"name": "r²SCAN", "program": "The DFT code and BoltzTraP2 26.3.1", "known_error": "In our tests on 28 metals, its plasma frequencies missed the measured ones by 13% in the median and were mostly too high, most of all in the magnets Fe and FeSn, at 1.7 and 2.6 times the measured."}, "notes": ["BoltzTraP2 interpolated the bands from 525 irreducible k-points. The sums over the Fermi surface are at 300 K, without spin–orbit coupling. The plasma frequency is Drude's, unscreened. All electrons are taken to have one mean free path λ, which isn't calculated. Correlations that make electrons heavier are left out."], "structure": {"cell": {"a": 3.998, "c": 13.744}, "sites": [["Pt", "8g", 0, 0.5, 0.1233], ["Cu", "2a", 0, 0, 0], ["Cu", "4e", 0, 0, 0.2489], ["Ge", "2b", 0, 0, 0.5]], "relaxed_in": "r²SCAN", "starting_structure": "a calculated one from the Alexandria database"}, "values": {"plasma_frequency_eV": 6.3, "rms_fermi_velocity_1e5_m_per_s": 7.93, "resistivity_times_mean_free_path_1e-16_ohm_m2": 10.2, "lowest_plasma_frequency_eV": 5.73, "highest_plasma_frequency_eV": 7.32, "resistivity_times_mean_free_path_along_best_axis_1e-16_ohm_m2": 7.81, "resistivity_times_mean_free_path_along_worst_axis_1e-16_ohm_m2": 11.9}, "ground_state": {"method": "r²SCAN", "program": "dft", "energy_above_hull_meV_per_atom": 6, "magnetic_order": "none"}, "notes_on_the_results": {"notes": ["The plasma frequency is 5.73 eV in the ab plane and 7.32 along c, with a root mean square of 6.30.", "The resistivity times λ is 11.9 × 10⁻¹⁶ Ω m² in the ab plane and 7.81 along c, with a harmonic mean of 10.2."]}, "run_times": {"this_property": ["r²SCAN single point with band energies, 2 runs (8 atoms, 400 k-points): 29 s (bands at 87 k-points) and 39 s (bands at 180 k-points) on 4 vCPUs (AMD EPYC).", "r²SCAN single point with band energies, 3 runs (8 atoms, 400 k-points): from 12 s (bands at 525 k-points) to 16 s (bands at 320 k-points) on 16 vCPUs (AMD EPYC), summing to 40 s.", "BoltzTraP2, band interpolation and Boltzmann transport, 3 runs (8 atoms, 5 bands): from 9 s (180 irreducible k-points) to 11 s (525 irreducible k-points) on 4 vCPUs (AMD EPYC), summing to 30 s.", "Together these used 17 vCPU-minutes."]}}